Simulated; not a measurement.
{"conductor": "MoSi2 (C11b)", "space_group": "I4/mmm (139)", "shape": "a free-standing (101) film with both faces ending in Si that, as cut, lies 0.99 Å above the next layer, of Mo", "atoms_in_the_bare_cut's_repeat": "Mo2Si4", "nominal_thickness_nm_at_r²SCAN's_lattice": 0.59, "series": ["The (101) films of MoSi2 (C11b) with both faces ending in Si that, as cut, lies 0.99 Å above the next layer, of Mo"], "about": "The ballistic conductance counts the channels that are open along the current, with the atoms at rest. It's the most that this perfect periodic structure could pass, with ideal contacts, and isn't a resistivity: a real line conducts far less once it's longer than a mean free path, and roughness can scatter its surface's states most.", "method": "Plane-wave PAW DFT in VASP, in r²SCAN, PBEsol, RPBE and PBEsol+SOC, at 450 eV, with the datasets Si and Mo_pv, about 15 Å of vacuum and no dipole correction. The structure is r²SCAN's, and in PBEsol and RPBE it's scaled evenly to that method's own bulk volume, without being relaxed again. PBEsol+SOC adds spin–orbit coupling to PBEsol's converged potential, without further self-consistency. The self-consistent run, which gives the work function, has a Gaussian smearing of 0.06 eV, and k-points that span 60 Å or more. In its fixed potential we took the bands and their slopes at 732 k-points in r²SCAN, on a mesh that is 2 times as fine near the Fermi level. Our own script then continued each level linearly across its cell of that mesh, found the chemical potential at 300 K, and averaged the number of open channels over the electrons' energies. The bulk's values are calculated likewise, along the same direction. The nominal thickness is that of a layer that holds the conductor's atoms at the bulk's mean volume for an atom. The excess energy is at 0 K, over as much of the bulk crystal as its atoms make. 1 fΩ m² is 10⁻¹⁵ Ω m², and one quantum is 77.5 µS.", "structure_found_by": "It's a flat cut through the crystal. It keeps r²SCAN's bulk lattice along its plane, in the shortest repeat. PBEsol relaxed all its atoms, both as cut and from a shaken start with no symmetry. The shaken one ended no lower, to within 4 meV, so r²SCAN then relaxed the other. Longer repeats and other packings weren't searched, so it needn't be the lowest form, and a real film might reconstruct or break up. r²SCAN's relaxation has 0.1 eV of smearing, and k-points that span 40 Å or more. With those it also tried a start with parallel moments and one with mixed signs. No moment of 0.1 μB stayed that lowers the cell by 3 meV, so the final runs start with no spin.", "tests": "Our sums gave free electrons' exact conductance within 1% in one, two and three dimensions, but they can miscount at a node or a small gap, usually upwards, unless the mesh there is very fine. Several metals' bulk conductances are within about 1% of those that a second code, our DFT code, gave by another method, and CoSi's and CuAl2's within 3%. A finer mesh moved most tested bulks' by at most about 1%. In seven films, of Cu, Ru, Mo, NiAl, MoP, CoSi and NbAs, a cutoff of 600 eV, 5 Å more vacuum, denser k-points or a finer mesh for the bands moved r²SCAN's conductance by at most 1.1%, its excess energy by 0.4% and its work function by 0.03 eV (0.7%). ", "lab_check": "The conductance hasn't been checked against measurements. The work functions missed our check, on 24 clean faces of ten elements, in films of 1.5 nm or more, against Derry, Kern and Worth's recommended values (as arXiv:1902.07811 quotes them). On average r²SCAN's were 0.28 eV (5.9%) off, PBEsol's 0.20 eV (4.2%) and RPBE's 0.41 eV (8.7%), mostly too low, where our mark was 5%. Their changes between faces were 38 to 43% off, against a mark of 35%, though about 89% had the right sign.", "results": {"r²SCAN": {"ballistic_conductance_along": {"[010]": {"in_quanta_of_2e2_over_h_per_nm_of_width": 4.98, "per_area_of_the_cross_section_per_fOhm_m2": 0.651, "the_bulk's_per_fOhm_m2": 0.108, "over_the_bulk's": 6.01, "quanta_with_the_chemical_potential_shifted_by_eV": {"-0.2": 5.44, "-0.1": 5.08, "+0.1": 4.71, "+0.2": 4.43}, "conductivity_over_the_bulk's_if_all_states_had_one_lifetime": 4.38}, "[1-1-1]": {"in_quanta_of_2e2_over_h_per_nm_of_width": 4.63, "per_area_of_the_cross_section_per_fOhm_m2": 0.605, "the_bulk's_per_fOhm_m2": 0.135, "over_the_bulk's": 4.47, "quanta_with_the_chemical_potential_shifted_by_eV": {"-0.2": 5.05, "-0.1": 4.69, "+0.1": 4.61, "+0.2": 4.88}, "conductivity_over_the_bulk's_if_all_states_had_one_lifetime": 2.77}}, "density_of_states_at_the_chemical_potential_per_eV_and_atom_of_the_conductor": 0.449, "the_bulk's_density_of_states": 0.0679, "work_function_eV": 5.01, "excess_energy_eV_per_atom": 0.664, "excess_energy_per_nominal_surface_J_m2": 2.36}, "PBEsol": {"lengths_scaled_by": 0.9975, "ballistic_conductance_along": {"[010]": {"in_quanta_of_2e2_over_h_per_nm_of_width": 5.13, "per_area_of_the_cross_section_per_fOhm_m2": 0.672, "the_bulk's_per_fOhm_m2": 0.118, "over_the_bulk's": 5.71, "quanta_with_the_chemical_potential_shifted_by_eV": {"-0.2": 5.94, "-0.1": 5.48, "+0.1": 4.82, "+0.2": 4.5}, "conductivity_over_the_bulk's_if_all_states_had_one_lifetime": 4.09}, "[1-1-1]": {"in_quanta_of_2e2_over_h_per_nm_of_width": 4.53, "per_area_of_the_cross_section_per_fOhm_m2": 0.593, "the_bulk's_per_fOhm_m2": 0.156, "over_the_bulk's": 3.81, "quanta_with_the_chemical_potential_shifted_by_eV": {"-0.2": 5.02, "-0.1": 4.82, "+0.1": 4.56, "+0.2": 4.82}, "conductivity_over_the_bulk's_if_all_states_had_one_lifetime": 2.3}}, "density_of_states_at_the_chemical_potential_per_eV_and_atom_of_the_conductor": 0.479, "the_bulk's_density_of_states": 0.0801, "work_function_eV": 4.99, "excess_energy_eV_per_atom": 0.714, "excess_energy_per_nominal_surface_J_m2": 2.55}, "RPBE": {"lengths_scaled_by": 1.0085, "ballistic_conductance_along": {"[010]": {"in_quanta_of_2e2_over_h_per_nm_of_width": 4.94, "per_area_of_the_cross_section_per_fOhm_m2": 0.641, "the_bulk's_per_fOhm_m2": 0.112, "over_the_bulk's": 5.74, "quanta_with_the_chemical_potential_shifted_by_eV": {"-0.2": 5.72, "-0.1": 5.29, "+0.1": 4.67, "+0.2": 4.41}, "conductivity_over_the_bulk's_if_all_states_had_one_lifetime": 4.12}, "[1-1-1]": {"in_quanta_of_2e2_over_h_per_nm_of_width": 4.59, "per_area_of_the_cross_section_per_fOhm_m2": 0.594, "the_bulk's_per_fOhm_m2": 0.145, "over_the_bulk's": 4.09, "quanta_with_the_chemical_potential_shifted_by_eV": {"-0.2": 5.07, "-0.1": 4.85, "+0.1": 4.63, "+0.2": 4.82}, "conductivity_over_the_bulk's_if_all_states_had_one_lifetime": 2.51}}, "density_of_states_at_the_chemical_potential_per_eV_and_atom_of_the_conductor": 0.5, "the_bulk's_density_of_states": 0.0802, "work_function_eV": 4.83, "excess_energy_eV_per_atom": 0.594, "excess_energy_per_nominal_surface_J_m2": 2.07}, "PBEsol+SOC": {"lengths_scaled_by": 0.9975, "ballistic_conductance_along": {"[010]": {"in_quanta_of_2e2_over_h_per_nm_of_width": 5.13, "per_area_of_the_cross_section_per_fOhm_m2": 0.672, "the_bulk's_per_fOhm_m2": 0.117, "over_the_bulk's": 5.74, "quanta_with_the_chemical_potential_shifted_by_eV": {"-0.2": 5.83, "-0.1": 5.45, "+0.1": 4.79, "+0.2": 4.44}, "conductivity_over_the_bulk's_if_all_states_had_one_lifetime": 4.1}, "[1-1-1]": {"in_quanta_of_2e2_over_h_per_nm_of_width": 4.51, "per_area_of_the_cross_section_per_fOhm_m2": 0.591, "the_bulk's_per_fOhm_m2": 0.155, "over_the_bulk's": 3.81, "quanta_with_the_chemical_potential_shifted_by_eV": {"-0.2": 4.91, "-0.1": 4.79, "+0.1": 4.52, "+0.2": 4.7}, "conductivity_over_the_bulk's_if_all_states_had_one_lifetime": 2.29}}, "density_of_states_at_the_chemical_potential_per_eV_and_atom_of_the_conductor": 0.483, "the_bulk's_density_of_states": 0.08}}, "agreement_on_the_conductance_per_area": {"[010]": {"range_across_methods_as_percent_of_their_mean": 5, "it_is": "above the bulk's in every method"}, "[1-1-1]": {"range_across_methods_as_percent_of_their_mean": 2, "it_is": "above the bulk's in every method"}}, "inside_the_film": {"about": "In r²SCAN. The shares of the conductance along [010] weigh each state by its projections on the atoms' spheres, which favour d orbitals.", "layers": 6, "spacings_of_the_top_layers_in_the_bulk_and_here_A": [[0.994, 0.839], [0.994, 0.951], [0.976, 0.964]], "percent_of_the_conductance_by_layer_from_the_top": [["Si", 8.0], ["Mo", 38.5], ["Si", 3.5], ["Si", 3.5], ["Mo", 38.5], ["Si", 8.0]]}, "structure_in_r²SCAN": {"repeat_A": [[3.2033, 0.0, 0.0], [1.6017, 4.2253, 0.0]], "currents'_directions": {"[010]": [1.0, 0.0, 0.0], "[1-1-1]": [0.354, 0.935, 0.0]}, "atoms_A": [["Si", 1.602, 2.931, 7.727], ["Mo", 1.602, 5.372, 8.566], ["Si", 3.203, 3.629, 9.518], ["Si", 3.203, 6.036, 10.482], ["Mo", 1.602, 4.293, 11.434], ["Si", 0.0, 2.508, 12.273]]}, "run_times": ["r²SCAN relaxation of a bulk crystal, in VASP, 2 runs (3 atoms): 66 to 120 s each on 16 vCPUs (AMD EPYC).", "r²SCAN bands of a bulk crystal, in VASP (3 atoms): 1,870 s on 32 vCPUs (AMD EPYC).", "PBEsol relaxation of a bulk crystal, in VASP, 2 runs (3 atoms): 22 to 82 s each on 16 vCPUs (AMD EPYC).", "PBEsol bands of a bulk crystal, in VASP (3 atoms): 636 s on 32 vCPUs (AMD EPYC).", "RPBE relaxation of a bulk crystal, in VASP, 2 runs (3 atoms): 21 to 88 s each on 16 vCPUs (AMD EPYC).", "RPBE bands of a bulk crystal, in VASP (3 atoms): 575 s on 32 vCPUs (AMD EPYC).", "PBEsol bands with spin–orbit coupling of a bulk crystal, in VASP (3 atoms): 6,465 s on 32 vCPUs (AMD EPYC).", "PBEsol relaxation of a film, in VASP, 2 runs (6 atoms): 95 to 109 s each on 16 vCPUs (Intel Xeon).", "r²SCAN relaxation of a film, in VASP (6 atoms): 280 s on 16 vCPUs (AMD EPYC).", "r²SCAN single point of a film, in VASP, 2 runs (6 atoms): 213 to 305 s each on 16 vCPUs (AMD EPYC).", "r²SCAN bands of a film, in VASP (6 atoms): 1,161 s on 16 vCPUs (Intel Xeon).", "r²SCAN single point of a bulk crystal, in VASP (3 atoms): 421 s on 16 vCPUs (AMD EPYC).", "PBEsol bands of a film, in VASP (6 atoms): 835 s on 16 vCPUs (AMD EPYC).", "PBEsol single point of a bulk crystal, in VASP (3 atoms): 301 s on 16 vCPUs (AMD EPYC).", "RPBE bands of a film, in VASP (6 atoms): 604 s on 16 vCPUs (AMD EPYC).", "RPBE single point of a bulk crystal, in VASP (3 atoms): 312 s on 16 vCPUs (AMD EPYC).", "PBEsol bands with spin–orbit coupling of a film, in VASP (6 atoms): 3,737 s on 16 vCPUs (AMD EPYC)."]}